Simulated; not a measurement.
{"formula": "CsLuCr2O8", "space_group": "P-3m1", "property": "electric field gradients and quadrupole couplings", "method": {"name": "r²SCAN", "program": "dft", "known_error": "In our tests on 74 crystals, 83 quadrupole couplings of various elements lay typically 10% from the measured ones, and within 25% four times in five, though small ones can be far off."}, "notes": ["The gradients are for atoms at rest. Vzz is the tensor's principal value of largest size. A coupling is the size of eQVzz/h, for the isotope's tabulated quadrupole moment Q (Stone, IAEA, INDC(NDS)-0833, 2021). A site's number counts its element's sites in the structure's order.", "Spin–orbit coupling is left out, which can move the gradients at and beside Lu. In our tests it moved some heavy elements' by next to nothing, and Bi's in Bi₂Se₃ by over half.", "The remaining notes are on the crystal's structure and ground state.", "In a chromate or an alkali metal's vanadate, the gap in r²SCAN can be too wide, as four were by 15 to 23% in our tests."], "values": {"sites": {"Cs": {"Vzz_1e21_V_per_m2": -3.07, "asymmetry": 0.0, "isotope": "133Cs", "quadrupole_coupling_size_MHz": 0.255, "highest_NQR_line_MHz": 0.055}, "Lu": {"Vzz_1e21_V_per_m2": -6.5, "asymmetry": 0.0, "isotope": "175Lu", "quadrupole_coupling_size_MHz": 549, "highest_NQR_line_MHz": 118}, "Cr": {"Vzz_1e21_V_per_m2": -0.27, "asymmetry": 0.0, "isotope": "53Cr", "quadrupole_coupling_size_MHz": 0.994, "highest_NQR_line_MHz": 0.497}, "O1": {"Vzz_1e21_V_per_m2": 2.35, "asymmetry": 0.0, "Vzz_axis": "along c (towards a neighbouring Cr)", "isotope": "17O", "quadrupole_coupling_size_MHz": 1.46, "highest_NQR_line_MHz": 0.437}, "O2": {"Vzz_1e21_V_per_m2": 3.97, "asymmetry": 0.51, "Vzz_axis": "towards a neighbouring Cr", "isotope": "17O", "quadrupole_coupling_size_MHz": 2.46, "highest_NQR_line_MHz": 0.705}}}, "structure": {"cell": {"a": 5.704, "c": 8.191}, "sites": [["Cs", "1a", 0, 0, 0], ["Lu", "1b", 0, 0, 0.5], ["Cr", "2d", "1/3", "2/3", 0.272], ["O", "2d", "1/3", "2/3", 0.077], ["O", "6i", 0.1752, 0.8248, 0.3373]], "relaxed_in": "r²SCAN", "starting_structure": "a guess, made by putting other elements into a known structure and scaling its cell"}, "ground_state": {"method": "r²SCAN", "program": "dft", "energy_above_hull_meV_per_atom": 0, "magnetic_order": "none"}, "notes_on_the_results": {"notes": ["By Löwdin's projections, O1's p orbital along the axis of Vzz holds 1.47 electrons, and the two across it 1.56 each on average; O2's p orbital along the axis of Vzz holds 1.52 electrons, and the two across it 1.63 each on average. These counts move charge from anions to cations, so they compare only between sites with like neighbours, and to about 0.03 electron. In our tests an imbalance of under 0.2 electron followed the gradient poorly."]}, "run_times": {"this_property": ["r²SCAN single point with electric field gradients (12 atoms, 240 k-points): 27 s on 4 vCPUs (Intel Xeon).", "r²SCAN single point (12 atoms, 240 k-points): 33 s on 4 vCPUs (Intel Xeon).", "Together these used 4.0 vCPU-minutes."]}}